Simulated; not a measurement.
{"formula": "Cs3AuSi4", "space_group": "Pmmn", "property": "phonon spectrum", "method": {"name": "harmonic phonons by finite displacements in r²SCAN", "program": "The DFT code for the forces and phonopy 4.13 for the interpolation, with our own scripts for the force constants and sums", "known_error": "In our tests of r²SCAN on insulators without moments, the highest optical frequency at Γ, without any longitudinal shift, was typically 1.3% from the measured one (91 crystals) and the entropy at 298 K 1.2% (62), with nine in ten within about 6 and 4%, but one soft polar mode was 30% too low."}, "notes": ["The force constants are from frozen waves at 8 distinct wavevectors, on a superlattice that is at least 11 Å across.", "The LO–TO splitting is from Born charges and ε∞ found by perturbation theory with r²SCAN.", "The sums over the modes are given whether or not the crystal survives to each temperature, and leave out anharmonicity and thermal expansion.", "An instability between the calculated wavevectors could be missed, as could a weak one to a uniform strain.", "The Debye temperature is that of a Debye spectrum with the same mean frequency, and can lie far from the usual one, which rests on the sound waves.", "The dispersion's lines are in the reciprocal axes of the conventional cell, and run from Γ up to the wave that doubles the primitive cell. A point with * is interpolated, which is least sure for the lowest branches, and can make a real mode imaginary. At ζ = 0 the longitudinal modes have their shift for that direction.", "Wavevectors q are in the reciprocal axes of the conventional cell.", "The values leave out spin–orbit coupling.", "The remaining notes are on the crystal's structure and ground state.", "In an intermetallic compound, boride, carbide or silicide of a transition metal, the gap in r²SCAN can be too wide as well as too narrow."], "values": {"has_imaginary_modes": false, "highest_frequency_cm-1": 468, "optical_frequencies_at_gamma_cm-1": [22, 28, 29, 30, 32, 32, 41, 47, 50, 54, 55, 56, 58, 62, 63, 68, 72, 72, 73, 75, 75, 76, 80, 99, 101, 111, 118, 195, 196, 201, 201, 209, 209, 303, 303, 347, 347, 353, 354, 370, 370, 372, 372, 468, 468], "frequencies_at_zone_boundary_cm-1": {"q = (0, 1/2, 0)": [15, 15, 16, 16, 30, 30, 30, 30, 38, 38, 47, 47, 54, 54, 56, 56, 64, 64, 70, 70, 71, 71, 73, 73, 80, 80, 100, 100, 124, 124, 196, 196, 201, 201, 209, 209, 303, 303, 347, 347, 354, 354, 370, 370, 372, 372, 468, 468], "q = (0, 0, 1/2)": [17, 23, 27, 30, 38, 39, 42, 43, 50, 51, 53, 54, 54, 54, 60, 61, 67, 67, 70, 71, 71, 72, 74, 77, 93, 94, 102, 102, 103, 107, 195, 196, 196, 196, 202, 202, 305, 305, 326, 326, 348, 349, 368, 368, 370, 371, 462, 462], "q = (1/2, 0, 1/2)": [19, 19, 38, 38, 40, 40, 47, 47, 48, 48, 53, 53, 57, 57, 60, 60, 61, 61, 66, 66, 68, 68, 79, 79, 99, 99, 102, 102, 102, 102, 194, 194, 199, 199, 202, 202, 305, 305, 326, 326, 348, 348, 368, 368, 370, 370, 462, 462], "q = (1/2, 1/2, 0)": [20, 20, 29, 29, 34, 34, 39, 39, 48, 48, 50, 50, 54, 54, 58, 58, 61, 61, 63, 63, 71, 71, 76, 76, 78, 78, 103, 103, 112, 112, 195, 195, 204, 204, 209, 209, 304, 304, 346, 346, 353, 353, 371, 371, 372, 372, 468, 468], "q = (1/2, 1/2, 1/2)": [23, 23, 36, 36, 43, 43, 45, 45, 50, 50, 53, 53, 55, 55, 60, 60, 61, 61, 65, 65, 72, 72, 78, 78, 100, 100, 102, 102, 102, 102, 194, 194, 199, 199, 202, 202, 305, 305, 326, 326, 348, 348, 368, 368, 371, 371, 462, 462], "q = (0, 1/2, 1/2)": [23, 23, 29, 29, 38, 38, 42, 42, 49, 49, 54, 54, 55, 55, 62, 62, 66, 66, 67, 67, 74, 74, 75, 75, 94, 94, 101, 101, 106, 106, 195, 195, 196, 196, 202, 202, 305, 305, 326, 326, 349, 349, 368, 368, 371, 371, 462, 462], "q = (1/2, 0, 0)": [23, 23, 26, 26, 31, 31, 46, 46, 47, 47, 50, 50, 53, 53, 56, 56, 62, 62, 66, 66, 68, 68, 75, 75, 80, 80, 106, 106, 111, 111, 195, 195, 204, 204, 209, 209, 303, 303, 346, 346, 353, 353, 371, 371, 372, 372, 468, 468]}, "dispersion_cm-1": {"(ζ, 0, 0)": {"ζ = 0": [0, 0, 0, 22, 28, 29, 30, 32, 34, 41, 47, 50, 54, 55, 56, 58, 61, 63, 68, 72, 73, 75, 75, 76, 76, 80, 101, 111, 115, 118, 195, 196, 201, 203, 209, 209, 303, 303, 347, 347, 353, 354, 370, 370, 372, 372, 468, 468], "ζ = 1/4*": [14, 16, 25, 27, 31, 33, 35, 37, 40, 41, 48, 49, 53, 54, 54, 60, 60, 61, 67, 69, 71, 72, 75, 77, 79, 79, 102, 111, 112, 114, 195, 195, 203, 204, 209, 209, 303, 303, 347, 347, 353, 354, 370, 370, 372, 372, 468, 468], "ζ = 1/2": [23, 23, 26, 26, 31, 31, 46, 46, 47, 47, 50, 50, 53, 53, 56, 56, 62, 62, 66, 66, 68, 68, 75, 75, 80, 80, 106, 106, 111, 111, 195, 195, 204, 204, 209, 209, 303, 303, 346, 346, 353, 353, 371, 371, 372, 372, 468, 468]}, "(0, ζ, 0)": {"ζ = 0": [0, 0, 0, 22, 28, 29, 30, 32, 36, 41, 47, 51, 54, 55, 56, 58, 61, 63, 68, 72, 72, 73, 75, 75, 79, 80, 99, 101, 118, 129, 195, 196, 201, 201, 209, 210, 303, 303, 347, 347, 353, 354, 370, 370, 372, 372, 468, 468], "ζ = 1/4*": [8, 8, 15, 20, 26, 29, 30, 31, 38, 40, 46, 51, 54, 54, 56, 58, 62, 65, 69, 72, 72, 72, 73, 74, 79, 80, 99, 100, 120, 128, 195, 196, 201, 201, 209, 210, 303, 303, 347, 347, 353, 354, 370, 370, 372, 372, 468, 468], "ζ = 1/2": [15, 15, 16, 16, 30, 30, 30, 30, 38, 38, 47, 47, 54, 54, 56, 56, 64, 64, 70, 70, 71, 71, 73, 73, 80, 80, 100, 100, 124, 124, 196, 196, 201, 201, 209, 209, 303, 303, 347, 347, 354, 354, 370, 370, 372, 372, 468, 468]}, "(0, 0, ζ)": {"ζ = 0": [0, 0, 0, 22, 28, 29, 30, 32, 32, 41, 47, 50, 54, 55, 56, 59, 61, 67, 68, 72, 72, 73, 75, 75, 76, 80, 99, 101, 111, 118, 195, 198, 201, 201, 209, 209, 303, 303, 347, 347, 353, 354, 370, 370, 372, 372, 468, 468], "ζ = 1/4*": [16, 19, 26, 29, 29, 30, 34, 42, 45, 49, 52, 54, 55, 56, 56, 60, 68, 70, 71, 71, 73, 74, 74, 76, 81, 83, 96, 98, 108, 110, 196, 198, 198, 198, 205, 206, 304, 304, 336, 336, 351, 351, 369, 369, 371, 371, 465, 465], "ζ = 1/2": [17, 23, 27, 30, 38, 39, 42, 43, 50, 51, 53, 54, 54, 54, 60, 61, 67, 67, 70, 71, 71, 72, 74, 77, 93, 94, 102, 102, 103, 107, 195, 196, 196, 196, 202, 202, 305, 305, 326, 326, 348, 349, 368, 368, 370, 371, 462, 462]}}, "density_of_states": {"bin_width_cm-1": 25, "percent_of_modes": [5, 17, 26, 9, 6, 0, 0, 6, 6, 0, 0, 0, 4, 6, 11, 0, 0, 0, 4]}, "mean_frequency_cm-1": 155, "mean_frequency_by_element_cm-1": {"Cs": 52, "Au": 75, "Si": 252}, "debye_temperature_of_the_mean_frequency_K": 297, "widest_gap_cm-1": 93, "branch_groups": [{"branches": 30, "range_cm-1": [0, 129], "kinetic_energy_percent": {"Cs": 60, "Si": 22, "Au": 18}}, {"branches": 6, "range_cm-1": [194, 210], "kinetic_energy_percent": {"Si": 93}}, {"branches": 2, "range_cm-1": [303, 305], "kinetic_energy_percent": {"Si": 100}}, {"branches": 4, "range_cm-1": [326, 354], "kinetic_energy_percent": {"Si": 98}}, {"branches": 4, "range_cm-1": [368, 372], "kinetic_energy_percent": {"Si": 100}}, {"branches": 2, "range_cm-1": [462, 468], "kinetic_energy_percent": {"Si": 100}}], "zero_point_energy_meV_per_atom": 28.7, "vibrational_free_energy_meV_per_atom": {"50 K": 27, "100 K": 18, "200 K": -11, "298 K": -50, "600 K": -214, "1000 K": -490}, "vibrational_entropy_J_per_K_mol_atoms": {"50 K": 10.4, "100 K": 20.6, "200 K": 34.1, "298 K": 43.1, "600 K": 59.8, "1000 K": 72.4}, "isochoric_heat_capacity_J_per_K_mol_atoms": {"50 K": 12.3, "100 K": 17.1, "200 K": 21.6, "298 K": 23.2, "600 K": 24.5, "1000 K": 24.8}, "isochoric_specific_heat_at_298_K_J_per_g_K": 0.262, "mean_on_site_force_constant_N_per_m": {"Cs": 24, "Au": 95, "Si": 131}, "rms_displacement_along_one_axis_at_298_K_Å": {"Cs": 0.188, "Au": 0.131, "Si": 0.143}, "rms_displacement_along_one_axis_at_0_K_Å": {"Cs": 0.054, "Au": 0.04, "Si": 0.061}, "rms_displacement_by_axis_at_298_K_Å": {"Cs": {"a": 0.183, "b": 0.207, "c": 0.173}, "Au": {"a": 0.144, "b": 0.144, "c": 0.099}, "Si": {"a": 0.158, "b": 0.156, "c": 0.111}}}, "structure": {"origin_choice": 2, "cell": {"a": 7.272, "b": 13.105, "c": 5.953}, "sites": [["Cs", "2a", 0.25, 0.25, 0.0661], ["Cs", "4e", 0.25, 0.0195, 0.6491], ["Au", "2b", 0.25, 0.75, 0.7984], ["Si", "4e", 0.25, 0.6525, 0.1642], ["Si", "4f", 0.5757, 0.25, 0.57]], "relaxed_in": "r²SCAN", "starting_structure": "a calculated one, made by putting other elements into a structure from the Materials Project or the Crystallography Open Database and relaxing it with the learned potential PET-OMat"}, "ground_state": {"method": "r²SCAN", "program": "dft", "energy_above_hull_meV_per_atom": 0, "magnetic_order": "none"}, "notes_on_the_results": {"notes": ["The optical frequencies at Γ are without the shift of the longitudinal modes, which takes none above the highest.", "The zone's boundary is listed only where a wave doubles the cell. The softest mode there has 51% of its kinetic energy on Cs, 34% on Au and 15% on Si, and moves the atoms mostly along a."]}, "run_times": {"this_property": ["r²SCAN single point (16 atoms, 64 k-points): 38 s on 4 vCPUs (Intel Xeon).", "r²SCAN single point, 66 runs: from 17 s (16 atoms, 64 k-points) to 71 s (32 atoms, 32 k-points) on 16 vCPUs, summing to 43 min.", "r²SCAN DFPT permittivity and Born charges with their ground state (16 atoms, 48 k-points, 192-point k-mesh for the density and further k-points of its own for the field's response): 2.9 min on 16 vCPUs (Intel Xeon).", "phonopy, phonon spectrum and thermal properties from given force constants (16 atoms): 3 s on 4 vCPUs (AMD EPYC).", "phonopy, phonon density of states from given force constants (16 atoms): 2 s on 4 vCPUs (AMD EPYC).", "phonopy, phonon dispersion from given force constants (16 atoms): 2 s on 4 vCPUs (AMD EPYC).", "Together these used 12 vCPU-hours."]}}